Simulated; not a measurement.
{"formula": "Sc4Pd2AuGa", "space_group": "R-3m", "property": "relaxed structure and formation energy", "method": {"name": "r²SCAN", "program": "dft", "known_error": "On alloys and other crystals with few anions or none in our tests, it missed measured formation enthalpies by 0.05 eV per atom and volumes by 1.5% on average. Its competing phases and elements may have used any of our builds. Put on one zero, their energies agreed within 0.13 meV per atom in nine of ten, but about one magnetic run in fifty ended in another state."}, "notes": ["A learned potential took the relaxation's first steps, and DFT finished it. No distortion of lower symmetry was looked for, except any that an order of spins or orbitals brings, so the crystal may be unstable against one.", "The values with spin–orbit coupling rest on a further run, with no atom moved. All the others leave it out.", "The hull is built from a list of measured and predicted phases of these elements, in the same method. Most of those were relaxed by a learned potential and then loosely by DFT, which in a few left the potential's cell as it was.", "In our tests the cohesive energies of 22 transition metals missed by 0.4 eV per atom on average, and a compound carries its elements' errors in proportion.", "The states at the Fermi level are averaged over about 0.1 eV.", "A label such as Sc1 counts that element's sites, in the structure's order.", "The formation energy is relative to hcp Sc (ferromagnetic in r²SCAN, unlike the real metal; the moments lower that metal by about 40 meV per Sc atom), fcc Pd (ferromagnetic in r²SCAN, unlike the real metal; the moments lower that metal by about 10 meV per Pd atom), fcc Au and α-Ga.", "Our list of phases has no other structure of this formula, so none was compared."], "values": {"formation_energy_eV_per_atom": -0.835, "energy_above_hull_meV_per_atom": 5, "cohesive_energy_eV_per_atom": 4.66, "band_gap_eV": 0.0, "states_at_fermi_level_per_eV_per_atom": 0.62, "unenhanced_sommerfeld_coefficient_mJ_per_K2_per_mol_of_atoms": 1.45, "density_g_per_cm3": 7.38, "volume_Å3_per_atom": 18.54, "magnetic_order": "none", "formation_energy_with_spin_orbit_eV_per_atom": -0.845, "band_gap_with_spin_orbit_eV": 0.0, "states_at_fermi_level_with_spin_orbit_per_eV_per_atom": 0.6, "dimensions_of_bonding": 3, "is_polar": false, "nearest_neighbours_Å": {"Sc–Pd": 2.78, "Sc–Au": 2.88, "Sc–Ga": 2.89}, "neighbours": {"Sc1": "4 Pd (1 at 2.78 and 3 at 2.83 Å), 1 Au at 2.88 Å, 3 Ga at 2.89 Å and 6 Sc (3 at 3.32 and 3 at 3.36 Å)", "Sc2": "3 Au at 2.88 Å, 1 Ga at 2.90 Å, 4 Pd (3 at 2.93 and 1 at 3.05 Å) and 6 Sc (3 at 3.32 and 3 at 3.34 Å)", "Pd": "8 Sc at 2.78 to 3.05 Å, 3 Ga at 3.25 Å and 3 Au at 3.42 Å", "Au": "8 Sc at 2.88 Å and 6 Pd at 3.42 Å", "Ga": "8 Sc (6 at 2.89 and 2 at 2.90 Å) and 6 Pd at 3.25 Å"}, "lowest_mixture_of_other_formulas": [{"formula": "ScPd", "space_group": "Pm-3m", "share_of_atoms": 0.5, "formation_energy_eV_per_atom": -0.908, "structure_is_from": "the Materials Project"}, {"formula": "ScGa", "space_group": "Cmcm", "share_of_atoms": 0.25, "formation_energy_eV_per_atom": -0.683, "structure_is_from": "the Materials Project"}, {"formula": "ScAu", "space_group": "Cmcm", "share_of_atoms": 0.25, "formation_energy_eV_per_atom": -0.86, "structure_is_by_analogy": true}], "energy_above_that_mixture_meV_per_atom": 5}, "structure": {"cell": {"a": 4.703, "c": 23.224}, "sites": [["Sc", "6c", 0, 0, 0.1239], ["Sc", "6c", 0, 0, 0.3751], ["Pd", "6c", 0, 0, 0.2437], ["Au", "3a", 0, 0, 0], ["Ga", "3b", 0, 0, 0.5]], "relaxed_in": "r²SCAN", "before_relaxation": {"source": "a calculated one from the Alexandria database", "space_group": "R-3m", "cell": {"a": 4.73, "c": 23.325}, "sites": [["Sc", "6c", 0, 0, 0.1242], ["Sc", "6c", 0, 0, 0.3751], ["Pd", "6c", 0, 0, 0.2441], ["Au", "3a", 0, 0, 0], ["Ga", "3b", 0, 0, 0.5]]}}, "notes_on_the_results": {"notes": ["The ScAu in the mixture lies 5 meV per atom below a measured form, which is in space group Pm-3m (COD 1510291).", "No lower state came from starting with parallel or opposed spins."]}, "run_times": {"relaxation_and_ground_state": ["The learned potential PET-MAD, first guess at the structure, which DFT may not use (8 atoms): 10 s on 4 vCPUs (AMD EPYC).", "r²SCAN single point, 11 runs: from 13 s (8 atoms, 64 k-points, spin-polarised) to 31 s (16 atoms, 128 k-points, spin-polarised, light settings) on 4 vCPUs (AMD EPYC), summing to 3.6 min.", "r²SCAN relaxation (8 atoms, 256 k-points, 5 steps): 19 s on 4 vCPUs (AMD EPYC).", "r²SCAN single point with band energies (8 atoms, 338 k-points, bands at 154 k-points): 8 s on 16 vCPUs (AMD EPYC).", "r²SCAN single point with density of states (8 atoms, 108 k-points, 864-point k-mesh for the density of states): 16 s on 4 vCPUs (AMD EPYC).", "r²SCAN+SOC single point with density of states (8 atoms, 108 k-points, 864-point k-mesh for the density of states): 18 s on 16 vCPUs (AMD EPYC).", "Together these used 24 vCPU-minutes."]}}